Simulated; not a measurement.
{"formula": "CuMnIn2Te4", "space_group": "I-42m", "property": "magnetic ground state among collinear orders", "method": {"name": "r²SCAN+rVV10", "program": "dft", "known_error": "On metals of V to Ni other than oxides and halides in our tests, it told rightly whether a magnet has a net moment or is an antiferromagnet in 82 of 96, made strong magnets' net moments 14% too large on average, and gave moments to 13 of 22 that have no magnetic order. Its competing phases and elements may have used one too. Put on one zero, their energies agreed within 0.13 meV per atom in nine of ten, but about one magnetic run in fifty ended in another state."}, "notes": ["The moments are spins alone, and a site's is that within a sphere whose radius is about 0.4 of its atom's shortest bond.", "The values with spin–orbit coupling rest on a further run, with no atom moved and the spins started along c. All the others leave it out.", "Moments that are too large can reverse the polarisation's sign, as they do in iron.", "In our tests, without rVV10, r²SCAN made most magnetic metals' net moments too large, a few by over half. A weak moment can be several times too large, and even a large one may not be real."], "caution": "Some of these results are doubtful; see the notes after them.", "structure": {"cell": {"a": 6.385, "c": 12.555}, "sites": [["Cu", "2a", 0, 0, 0], ["Mn", "2b", 0, 0, 0.5], ["In", "4d", 0, 0.5, 0.25], ["Te", "8i", 0.2425, 0.2425, 0.109]], "relaxed_in": "r²SCAN+rVV10", "starting_structure": "a calculated one from the Alexandria database"}, "values": {"magnetic_order": "ferromagnetic", "kind_of_order_is_decided_in_this_method": true, "net_moment_μB_per_formula_unit": 4.22, "magnetisation_T": 0.19, "site_moments_μB": {"Mn": 4.19, "In": -0.04}, "spin_polarisation_at_fermi_level_percent": -72, "with_spin_orbit": {"sizes_of_spin_moments_μB": {"Mn": 4.21}, "net_spin_moment_μB_per_formula_unit": 4.36}, "without_it_on_the_same_k_points": {"sizes_of_spin_moments_μB": {"Mn": 4.21}, "net_spin_moment_μB_per_formula_unit": 4.35}, "list_of_orders": [{"order": "parallel spins", "energy_meV_per_magnetic_atom": 0}, {"order": "spins opposed in half of the Mn–Mn pairs at 6.38 Å and half at 7.73 Å", "energy_meV_per_magnetic_atom": 9.9}, {"order": "spins opposed in 1/4 of the Mn–Mn pairs at 6.38 Å and 1/4 at 7.73 Å", "energy_meV_per_magnetic_atom": 14.5}, {"order": "spins opposed in all of the Mn–Mn pairs at 6.38 Å and half at 7.73 Å", "energy_meV_per_magnetic_atom": 24}]}, "ground_state": {"method": "r²SCAN+rVV10", "program": "dft", "energy_above_hull_meV_per_atom": 104}, "notes_on_the_results": {"notes": ["By their coarse meshes of k-points, the list's energies can be several meV off.", "The polarisation is averaged over about 0.1 eV, and is negative since it favours the minority spin.", "This is the lowest state found from seven collinear starts. The list's distances and energies, per Mn, are from rougher runs with fewer k-points, on the structure relaxed from parallel spins. With the two compared states relaxed and with the full k-points, the best other state of short period lies 18.5 meV per Mn higher. An order that turns over less often, as with two layers up and two down, or unevenly, as with one spin in four, lies closer to parallel spins, at +8.7 meV per Mn with the full k-points, but isn't counted as the best other state. The list leaves out further states, from +38 up."]}}